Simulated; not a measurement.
{"formula": "Hf2MnFe", "space_group": "Fm-3m", "property": "plasma frequency and Fermi velocity", "method": {"name": "r²SCAN", "program": "The DFT code and BoltzTraP2 26.3.1", "known_error": "In our tests on 28 metals, its plasma frequencies missed the measured ones by 13% in the median and were mostly too high, most of all in the magnets Fe and FeSn, at 1.7 and 2.6 times the measured."}, "notes": ["BoltzTraP2 interpolated the bands from 256 irreducible k-points. The sums over the Fermi surface are at 300 K, without spin–orbit coupling. The plasma frequency is Drude's, unscreened. All electrons are taken to have one mean free path λ, which isn't calculated. Correlations that make electrons heavier are left out.", "These are the figures of the magnetic order that is given, and can change much with that order.", "The remaining notes are on the crystal's structure and ground state.", "r²SCAN puts the magnetic metals Cr, Fe and Co too low in energy beside many of their compounds, so one that has been made can seem unstable, most of all where that element is among its competing phases.", "r²SCAN can give a metal moments that are too large, or that the real one lacks, and can choose the wrong order."], "structure": {"cell": {"a": 6.494}, "sites": [["Hf", "8c", 0.25, 0.25, 0.25], ["Mn", "4a", 0, 0, 0], ["Fe", "4b", 0.5, 0.5, 0.5]], "relaxed_in": "r²SCAN", "starting_structure": "a calculated one from the Alexandria database"}, "values": {"plasma_frequency_eV": 5.39, "rms_fermi_velocity_1e5_m_per_s": 4.28, "resistivity_times_mean_free_path_1e-16_ohm_m2": 8.04, "spin_polarisation_of_current_percent": 26}, "ground_state": {"method": "r²SCAN", "program": "dft", "energy_above_hull_meV_per_atom": 115, "magnetic_order": "ferromagnetic"}, "notes_on_the_results": {"notes": ["The mean plasma frequency is 4.28 eV for the majority spin and 3.28 eV for the minority spin, which add in squares. In these sums the two spins have 0.32 and 0.71 states per eV and atom, with root-mean-square velocities of 6.11 and 3.13 × 10⁵ m/s. With one relaxation time, the current's spin polarisation is 26%, in favour of the majority spin."]}, "run_times": {"this_property": ["r²SCAN single point with band energies, 3 runs (4 atoms, 15×15×15 k-mesh, spin-polarised): from 24 s (bands at 47 k-points) to 30 s (bands at 256 k-points) on 4 vCPUs (AMD EPYC), summing to 82 s.", "r²SCAN single point with band energies, 2 runs (4 atoms, 15×15×15 k-mesh, bands at 320 k-points, spin-polarised): 17 to 19 s each on 16 vCPUs (AMD EPYC).", "BoltzTraP2, band interpolation and Boltzmann transport, 3 runs (4 atoms, 8 bands): from 11 s (256 irreducible k-points) to 13 s (104 irreducible k-points) on 4 vCPUs (AMD EPYC), summing to 36 s.", "Together these used 17 vCPU-minutes."]}}